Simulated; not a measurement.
{"formula": "Na2Cu(SeO4)2", "space_group": "P-1", "property": "magnetic ground state among collinear orders", "method": {"name": "r²SCAN+U (U = 3 eV on Cu)", "program": "dft", "known_error": "It can choose the wrong order, or give one to a crystal that really has none, and on three antiferromagnets of divalent Cu in our tests, r²SCAN with a U made the strongest coupling 1.3 to 1.9 times the measured one. Its competing phases and elements may have used any of our builds. Put on one zero, their energies agreed within 0.13 meV per atom in nine of ten, but about one magnetic run in fifty ended in another state."}, "notes": ["The moments are spins alone, and a site's is that within a sphere whose radius is about 0.4 of its atom's shortest bond.", "A label such as O2 counts that element's sites, in the structure's order.", "In our tests on ten oxides and oxychlorides of divalent Cu, the gap in r²SCAN with a U missed measured ones by 0.4 eV on average, and was from 1.0 too narrow to 0.4 too wide."], "caution": "Some of these results are doubtful; see the notes after them.", "structure": {"cell": {"a": 4.843, "b": 5.904, "c": 7.139, "alpha": 73.47, "beta": 85.2, "gamma": 71.64}, "sites": [["Na", "2i", 0.2971, 0.2685, 0.3168], ["Cu", "1a", 0, 0, 0], ["Se", "2i", 0.3841, 0.3107, 0.789], ["O", "2i", 0.2269, 0.6027, 0.6855], ["O", "2i", 0.2329, 0.2128, 0.0046], ["O", "2i", 0.2776, 0.7057, 0.1602], ["O", "2i", 0.3757, 0.1305, 0.6554]], "relaxed_in": "r²SCAN+U (U = 3 eV on Cu)", "starting_structure": "a calculated one from the Open Quantum Materials Database"}, "values": {"magnetic_order": "ferromagnetic", "kind_of_order_is_decided_in_this_method": false, "net_moment_μB_per_formula_unit": 1.0, "magnetisation_T": 0.063, "site_moments_μB": {"Cu": 0.72, "O2": 0.06, "O3": 0.06}, "list_of_orders": [{"order": "spins opposed in none of the Cu–Cu pairs at 4.84 Å, all at 5.90 Å and none at 7.14 Å", "energy_meV_per_magnetic_atom": -0.1}, {"order": "spins opposed in none of the Cu–Cu pairs at 4.84 Å, all at 5.90 Å and all at 7.14 Å", "energy_meV_per_magnetic_atom": -0.1}, {"order": "spins opposed in none of the Cu–Cu pairs at 4.84 Å, none at 5.90 Å and all at 7.14 Å", "energy_meV_per_magnetic_atom": 0.0}, {"order": "parallel spins", "energy_meV_per_magnetic_atom": 0}, {"order": "spins opposed in all of the Cu–Cu pairs at 4.84 Å, all at 5.90 Å and none at 7.14 Å", "energy_meV_per_magnetic_atom": 0.9}]}, "ground_state": {"method": "r²SCAN+U", "program": "dft", "energy_above_hull_meV_per_atom": 0}, "notes_on_the_results": {"notes": ["By their coarse meshes of k-points, the list's energies can be several meV off.", "The magnetic order is undecided, since the lowest states are too close to rank with confidence. One of them has opposed spins and no net moment, and the values are for another.", "No state is clearly lower than this one, of those found from nine collinear starts. The list's distances and energies, per Cu, are from rougher runs with fewer k-points, on the structure relaxed from parallel spins. With the full k-points, and relaxed only where that promised a gain, the best other state lies 0.1 meV per Cu lower. That is so slight that parallel spins are shown by convention. The gap depends on the order: in r²SCAN+U and on the same k-points, another state, with opposed spins and no net moment, has a gap that is 0.06 eV wider. In the rougher runs, an opposed order at +0.9 meV per Cu has a gap in r²SCAN+U that is 0.12 eV wider than parallel spins'. The list leaves out further states, from +0.9 up.", "The electrons with a U may settle in several states, and this is the lowest that a search found in this cell."]}}